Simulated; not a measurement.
{"formula": "V2OF5", "space_group": "P1", "property": "band gap", "method": {"name": "HSE06, without phonons or spin–orbit coupling", "program": "dft", "known_error": "In our tests on seven magnetic oxides of Ti or V, HSE06's gap was 0.9 to 2.2 eV wider than the measured one."}, "notes": ["The least direct gap is taken within one spin.", "Excitations within a partly filled d shell can absorb light far below this gap.", "Coordinates of k are in the reciprocal axes of the conventional cell.", "The remaining notes are on the crystal's structure and ground state.", "r²SCAN+U can choose the wrong magnetic order, or give one to a crystal that really has none."], "caution": "The crystal's structure or ground state is in some doubt; see the notes after the results.", "structure": {"cell": {"a": 5.113, "b": 5.102, "c": 13.264, "alpha": 90.24, "beta": 90.07, "gamma": 119.56}, "sites": [["V", "1a", 0, 0, 0], ["V", "1a", 0.0187, 0.9918, 0.5085], ["V", "1a", 0.3538, 0.6375, 0.3342], ["V", "1a", 0.3721, 0.6688, 0.8416], ["V", "1a", 0.677, 0.3321, 0.1752], ["V", "1a", 0.6971, 0.3009, 0.6671], ["O", "1a", 0.4256, 0.4245, 0.2589], ["O", "1a", 0.7199, 0.9255, 0.9235], ["O", "1a", 0.7671, 0.0848, 0.5935], ["F", "1a", 0.0059, 0.3859, 0.7645], ["F", "1a", 0.0126, 0.6022, 0.2596], ["F", "1a", 0.0785, 0.3235, 0.4235], ["F", "1a", 0.1113, 0.7332, 0.9291], ["F", "1a", 0.2884, 0.9163, 0.4226], ["F", "1a", 0.3107, 0.3373, 0.9261], ["F", "1a", 0.3576, 0.0699, 0.089], ["F", "1a", 0.3587, 0.2679, 0.5893], ["F", "1a", 0.4113, 0.9915, 0.757], ["F", "1a", 0.6124, 0.585, 0.7524], ["F", "1a", 0.6209, 0.0066, 0.2598], ["F", "1a", 0.6838, 0.7205, 0.4272], ["F", "1a", 0.7625, 0.6758, 0.0936], ["F", "1a", 0.9687, 0.2742, 0.0909], ["F", "1a", 0.967, 0.6696, 0.5956]], "relaxed_in": "r²SCAN+U (U = 1 eV on V)", "starting_structure": "a calculated one from the Materials Project"}, "values": {"band_gap_eV": 2.9, "gap_type": "indirect, but nearly direct", "valence_top_at": "zone-boundary point k = (0.5, −0.5, 0.5)", "conduction_bottom_at": "zone-boundary point k = (0, 0.5, 0)", "least_direct_gap_eV": 2.93, "least_direct_gap_at": "zone-boundary point k = (0, 0.5, 0)", "sizes_of_the_largest_moments_within_atomic_spheres_μB": {"V": 1.49, "O": 0.17}}, "ground_state": {"method": "r²SCAN+U", "program": "dft", "energy_above_hull_meV_per_atom": 0, "band_gap_eV": 1.44, "magnetic_order": "ferrimagnetic", "kind_of_order_is_decided_in_this_method": false}, "notes_on_the_results": {"notes": ["Both edges belong to the majority spin.", "The remaining notes are on the crystal's structure and ground state.", "The magnetic order is undecided, since the lowest states are too close to rank with confidence."]}, "run_times": {"this_property": ["HSE06 single point with band energies (24 atoms, 24 k-points, bands at 6 k-points, spin-polarised): 2.6 min on 16 vCPUs (AMD EPYC)."]}}